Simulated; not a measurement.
{"series": "Ions by the loss of NH2 from HfCl₄₋ₙ(NH2)ₙ, in the gas", "what_changes": "the number of Cl ligands that NH2 replaces, n", "about": "These values are gathered from the members' own records, and the series may have further members that aren't given here. A pair of members is compared in the methods that have both. The methods disagree on it if two put it in opposite orders, each by more than any stated margin, and it's otherwise too close to tell if one is within that margin. Signs are counted likewise. A percentage is null where the mean size is within the margin. Agreement between methods doesn't show that they're right.", "quantities": [{"quantity": "the threshold at 0 K of dissociative attachment, with the electron on what is lost, in eV", "methods_and_checks": ["A threshold is the least energy that an electron has to bring for the parts at rest, with no barrier or resonance calculated, and a negative one means that the step gives out energy. Single points in PySCF, in a triple-zeta basis with diffuse functions (quadruple zeta for CCSD(T)), on ωB97X-D3(BJ) structures, with a shared spin–orbit shift and, unless the value is vertical, zero-point energy. A member may never have been made. Each ion has the lowest form that any start reached. Other isomers weren't searched for, and may lie lower. Thresholds of attachment aren't checked against measurements."], "members": [{"member": "e⁻ + HfCl3(NH2) → HfCl3 + NH2⁻", "ωB97M-V": 3.99, "PBE0-D3(BJ)": 4.0, "r²SCAN-D4": 3.96, "B2GP-PLYP-D3(BJ)": 4.02, "CCSD(T)": 3.9}, {"member": "e⁻ + HfCl2(NH2)2 → HfCl2(NH2) + NH2⁻", "ωB97M-V": 3.96, "PBE0-D3(BJ)": 3.95, "r²SCAN-D4": 3.9, "B2GP-PLYP-D3(BJ)": 3.98, "CCSD(T)": 3.86}, {"member": "e⁻ + HfCl(NH2)3 → HfCl(NH2)2 + NH2⁻", "ωB97M-V": 3.98, "PBE0-D3(BJ)": 3.94, "r²SCAN-D4": 3.89, "B2GP-PLYP-D3(BJ)": 3.99, "CCSD(T)": 3.87}, {"member": "e⁻ + Hf(NH2)4 → Hf(NH2)3 + NH2⁻", "ωB97M-V": 3.95, "PBE0-D3(BJ)": 3.87, "r²SCAN-D4": 3.81, "B2GP-PLYP-D3(BJ)": 3.95, "CCSD(T)": 3.82}], "agreement": {"margin": 0.05, "all methods": {"on_each_member's_sign": {"agree": 4, "disagree": 0}, "on_each_pair's_order": {"agree": 0, "disagree": 0, "too_close_to_tell": 6}}, "PBE0-D3(BJ) against ωB97M-V": {"on_each_member's_sign": {"agree": 4, "disagree": 0}, "on_each_pair's_order": {"agree": 0, "disagree": 0, "too_close_to_tell": 6}, "mean_difference": -0.03, "mean_absolute_difference_as_percent_of_the_mean_size": 0.9, "mean_absolute_difference_in_changes_between_members_as_percent_of_their_mean_size": null}, "r²SCAN-D4 against ωB97M-V": {"on_each_member's_sign": {"agree": 4, "disagree": 0}, "on_each_pair's_order": {"agree": 0, "disagree": 0, "too_close_to_tell": 6}, "mean_difference": -0.08, "mean_absolute_difference_as_percent_of_the_mean_size": 2.0, "mean_absolute_difference_in_changes_between_members_as_percent_of_their_mean_size": null}, "B2GP-PLYP-D3(BJ) against ωB97M-V": {"on_each_member's_sign": {"agree": 4, "disagree": 0}, "on_each_pair's_order": {"agree": 0, "disagree": 0, "too_close_to_tell": 6}, "mean_difference": 0.015, "mean_absolute_difference_as_percent_of_the_mean_size": 0.4, "mean_absolute_difference_in_changes_between_members_as_percent_of_their_mean_size": null}, "CCSD(T) against ωB97M-V": {"on_each_member's_sign": {"agree": 4, "disagree": 0}, "on_each_pair's_order": {"agree": 0, "disagree": 0, "too_close_to_tell": 6}, "mean_difference": -0.108, "mean_absolute_difference_as_percent_of_the_mean_size": 2.7, "mean_absolute_difference_in_changes_between_members_as_percent_of_their_mean_size": null}}}, {"quantity": "the threshold at 0 K of dissociative ionisation, in eV", "methods_and_checks": ["A threshold is the least energy that an electron has to bring for the parts at rest, with no barrier or resonance calculated, and a negative one means that the step gives out energy. Single points in PySCF, in a triple-zeta basis with diffuse functions (quadruple zeta for CCSD(T)), on ωB97X-D3(BJ) structures, with a shared spin–orbit shift and, unless the value is vertical, zero-point energy. A member may never have been made. Each ion has the lowest form that any start reached. Other isomers weren't searched for, and may lie lower. The check that follows covers only the members that are marked as within it. On 16 measured thresholds of dissociative ionisation (of halomethanes, three hydrides and three carbonyls), ωB97M-V is off by a mean of 0.25 eV (2.1%), which passes the limit of 3% that was set beforehand, as do its trends."], "members": [{"member": "e⁻ + HfCl3(NH2) → HfCl3⁺ + NH2 + 2 e⁻", "ωB97M-V": 12.44, "PBE0-D3(BJ)": 12.3, "r²SCAN-D4": 12.27, "B2GP-PLYP-D3(BJ)": 12.42, "CCSD(T)": 12.43}, {"member": "e⁻ + HfCl2(NH2)2 → HfCl2(NH2)⁺ + NH2 + 2 e⁻", "ωB97M-V": 11.72, "PBE0-D3(BJ)": 11.58, "r²SCAN-D4": 11.55, "B2GP-PLYP-D3(BJ)": 11.71, "CCSD(T)": 11.71}, {"member": "e⁻ + HfCl(NH2)3 → HfCl(NH2)2⁺ + NH2 + 2 e⁻", "ωB97M-V": 11.07, "PBE0-D3(BJ)": 10.91, "r²SCAN-D4": 10.89, "B2GP-PLYP-D3(BJ)": 11.06, "CCSD(T)": 11.07}, {"member": "e⁻ + Hf(NH2)4 → Hf(NH2)3⁺ + NH2 + 2 e⁻", "ωB97M-V": 10.39, "PBE0-D3(BJ)": 10.21, "r²SCAN-D4": 10.18, "B2GP-PLYP-D3(BJ)": 10.37, "CCSD(T)": 10.4}], "agreement": {"margin": 0.05, "all methods": {"on_each_member's_sign": {"agree": 4, "disagree": 0}, "on_each_pair's_order": {"agree": 6, "disagree": 0}}, "PBE0-D3(BJ) against ωB97M-V": {"on_each_member's_sign": {"agree": 4, "disagree": 0}, "on_each_pair's_order": {"agree": 6, "disagree": 0}, "mean_difference": -0.155, "mean_absolute_difference_as_percent_of_the_mean_size": 1.4, "mean_absolute_difference_in_changes_between_members_as_percent_of_their_mean_size": 2.1}, "r²SCAN-D4 against ωB97M-V": {"on_each_member's_sign": {"agree": 4, "disagree": 0}, "on_each_pair's_order": {"agree": 6, "disagree": 0}, "mean_difference": -0.183, "mean_absolute_difference_as_percent_of_the_mean_size": 1.6, "mean_absolute_difference_in_changes_between_members_as_percent_of_their_mean_size": 1.9}, "B2GP-PLYP-D3(BJ) against ωB97M-V": {"on_each_member's_sign": {"agree": 4, "disagree": 0}, "on_each_pair's_order": {"agree": 6, "disagree": 0}, "mean_difference": -0.015, "mean_absolute_difference_as_percent_of_the_mean_size": 0.1, "mean_absolute_difference_in_changes_between_members_as_percent_of_their_mean_size": 0.6}, "CCSD(T) against ωB97M-V": {"on_each_member's_sign": {"agree": 4, "disagree": 0}, "on_each_pair's_order": {"agree": 6, "disagree": 0}, "mean_difference": -0.0025, "mean_absolute_difference_as_percent_of_the_mean_size": 0.1, "mean_absolute_difference_in_changes_between_members_as_percent_of_their_mean_size": 1.0}}}, {"quantity": "the threshold at 0 K of dissociative attachment, with the electron on what remains, in eV", "methods_and_checks": ["A threshold is the least energy that an electron has to bring for the parts at rest, with no barrier or resonance calculated, and a negative one means that the step gives out energy. Single points in PySCF, in a triple-zeta basis with diffuse functions (quadruple zeta for CCSD(T)), on ωB97X-D3(BJ) structures, with a shared spin–orbit shift and, unless the value is vertical, zero-point energy. A member may never have been made. Each ion has the lowest form that any start reached. Other isomers weren't searched for, and may lie lower. Thresholds of attachment aren't checked against measurements."], "members": [{"member": "e⁻ + HfCl3(NH2) → HfCl3⁻ + NH2", "ωB97M-V": 3.33, "PBE0-D3(BJ)": 3.35, "r²SCAN-D4": 3.39, "B2GP-PLYP-D3(BJ)": 3.33, "CCSD(T)": 3.18}, {"member": "e⁻ + HfCl2(NH2)2 → HfCl2(NH2)⁻ + NH2", "ωB97M-V": 3.69, "PBE0-D3(BJ)": 3.67, "r²SCAN-D4": 3.69, "B2GP-PLYP-D3(BJ)": 3.65, "CCSD(T)": 3.49}, {"member": "e⁻ + HfCl(NH2)3 → HfCl(NH2)2⁻ + NH2", "ωB97M-V": 4.11, "PBE0-D3(BJ)": 4.01, "r²SCAN-D4": 4.03, "B2GP-PLYP-D3(BJ)": 4.0, "CCSD(T)": 3.85}, {"member": "e⁻ + Hf(NH2)4 → Hf(NH2)3⁻ + NH2", "ωB97M-V": 4.42, "PBE0-D3(BJ)": 4.26, "r²SCAN-D4": 4.26, "B2GP-PLYP-D3(BJ)": 4.28, "CCSD(T)": 4.12}], "agreement": {"margin": 0.05, "all methods": {"on_each_member's_sign": {"agree": 4, "disagree": 0}, "on_each_pair's_order": {"agree": 6, "disagree": 0}}, "PBE0-D3(BJ) against ωB97M-V": {"on_each_member's_sign": {"agree": 4, "disagree": 0}, "on_each_pair's_order": {"agree": 6, "disagree": 0}, "mean_difference": -0.065, "mean_absolute_difference_as_percent_of_the_mean_size": 1.9, "mean_absolute_difference_in_changes_between_members_as_percent_of_their_mean_size": 16.8}, "r²SCAN-D4 against ωB97M-V": {"on_each_member's_sign": {"agree": 4, "disagree": 0}, "on_each_pair's_order": {"agree": 6, "disagree": 0}, "mean_difference": -0.045, "mean_absolute_difference_as_percent_of_the_mean_size": 1.9, "mean_absolute_difference_in_changes_between_members_as_percent_of_their_mean_size": 20.1}, "B2GP-PLYP-D3(BJ) against ωB97M-V": {"on_each_member's_sign": {"agree": 4, "disagree": 0}, "on_each_pair's_order": {"agree": 6, "disagree": 0}, "mean_difference": -0.0725, "mean_absolute_difference_as_percent_of_the_mean_size": 1.9, "mean_absolute_difference_in_changes_between_members_as_percent_of_their_mean_size": 13.3}, "CCSD(T) against ωB97M-V": {"on_each_member's_sign": {"agree": 4, "disagree": 0}, "on_each_pair's_order": {"agree": 6, "disagree": 0}, "mean_difference": -0.227, "mean_absolute_difference_as_percent_of_the_mean_size": 5.9, "mean_absolute_difference_in_changes_between_members_as_percent_of_their_mean_size": 13.8}}}]}